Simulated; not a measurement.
{"series": "Ru through openings in monolayer 1H-WSe₂", "what_changes": "the opening", "about": "These values are gathered from the members' own records, and the series may have further members that aren't given here. A pair of members is compared in the methods that have both. The methods disagree on it if two put it in opposite orders, each by more than any stated margin, and it's otherwise too close to tell if one is within that margin. Signs are counted likewise. A percentage is null where the mean size is within the margin. Agreement between methods doesn't show that they're right.", "quantities": [{"quantity": "the barrier for one neutral atom to pass through, from where it lands on the upper face (0 where it falls into the opening; a low one can hide a deep trap, as it leaves out the energy to get away), in eV", "methods_and_checks": ["Plane-wave PAW DFT in our DFT code, on a neutral, free-standing sheet. r²SCAN+rVV10 (in TaS₂ and NbS₂, rev-vdW-DF2) relaxed the minima and paths, which the learned potential PET-MAD-S 1.6 proposed, and the other functionals are single points at its structures. The barriers are unchecked, as we found no measured one for a metal's passage through a known opening. Against related measurements, mostly on supported sheets or bulk crystals, r²SCAN+rVV10 missed two of our marks. Taking a top under the free atom's energy plus 0.3 eV as passable, it gave 4 of 5 reported outcomes (3 of them inferred with DFT's help), but not the only one that was blocked, Au at bilayer silica. For K on graphene it gave a binding 46% (0.46 eV) stronger, and a height just over 7% lower, than those on graphite, against marks of 25% and 7%. It met our marks on 6 bond lengths in graphene's holes (1.2% off on average; 4 are EXAFS fits of N-doped carbon powders) and on adatoms' sites and magnetism (5 of 6 right, but not Co's site). The search can miss a lower path or minimum. A second one, with other random starts and twice the effort, moved 5 of 58 random cases' barriers by over 0.1 eV: one down by 0.4 eV (53%), and four up by 8 to 14%. Another learned potential led DFT to a barrier over 0.1 eV lower in 2 of 27 (by 4 to 5%), and to such a deeper minimum in 1 of 28 (by 7% of its binding). Cells about twice as large moved 10 barriers by 0.05 eV on average (1.5% of their mean, but 45% of the smallest), and their binding energies by up to 7%, though the cases that depend most on the k-mesh weren't among them. In 4 cases VASP, on the same structures, differed by up to 0.02 eV in the barrier (at most 8%) and up to 0.13 eV in the binding energy (29% of that one)."], "members": [{"member": "O in place of one Se of the upper face", "note": "A trap lies on the path, out of which the atom has to climb about 2.0 eV in r²SCAN+rVV10, more than the barrier from above. In r²SCAN+rVV10 the cell's moment is 2 μB at the upper landing and 0 at the top, so the barrier assumes that the spin changes freely on the way.", "r²SCAN+rVV10": 1.38, "HSE06+rVV10": 1.4, "rev-vdW-DF2": 1.08, "RPBE": 1.5}, {"member": "no defect", "note": "In r²SCAN+rVV10 the cell's moment is 2 μB at the upper landing and 0 at the top, so the barrier assumes that the spin changes freely on the way.", "r²SCAN+rVV10": 1.59, "HSE06+rVV10": 1.77, "rev-vdW-DF2": 1.25, "RPBE": 1.63}, {"member": "one Se vacancy in the upper face", "note": "On the way from below the atom meets a trap, out of which it has to climb about 2.0 eV in r²SCAN+rVV10, more than the barrier from that side. In r²SCAN+rVV10 the cell's moment is 2 μB at the upper landing and 0 at the top, so the barrier assumes that the spin changes freely on the way.", "r²SCAN+rVV10": 3.71, "HSE06+rVV10": 4.1, "rev-vdW-DF2": 3.2, "RPBE": 3.4}, {"member": "one W vacancy", "note": "A trap lies on the path, out of which the atom has to climb about 5.7 eV in r²SCAN+rVV10, more than the barrier from above. On the way from below the atom meets a trap, out of which it has to climb about 5.7 eV in r²SCAN+rVV10, more than the barrier from that side. In r²SCAN+rVV10 the opening holds the atom 8.0 eV more tightly than the perfect sheet does, so getting away costs more than passing. The program couldn't confirm that the top is a first-order saddle.", "r²SCAN+rVV10": 0.37, "HSE06+rVV10": 0.36, "rev-vdW-DF2": 0.34, "RPBE": 0.38}, {"member": "two Se vacancies, one in each face and as close as they can be", "note": "In r²SCAN+rVV10 the opening holds the atom 2.5 eV more tightly than the perfect sheet does, so getting away costs more than passing.", "r²SCAN+rVV10": 1.85, "HSE06+rVV10": 2.03, "rev-vdW-DF2": 1.69, "RPBE": 2.05}, {"member": "two neighbouring Se vacancies in the upper face", "r²SCAN+rVV10": 3.93, "HSE06+rVV10": 3.76, "rev-vdW-DF2": 3.91, "RPBE": 3.56}, {"member": "a vacancy of one W and three of its Se neighbours (cut from the upper face)", "note": "The lowest drop from below turned the rebuilt opening over, by moving one of its atoms across the sheet. The guest can pass without that, so the lower landing is taken instead as another drop's minimum, which has about the same energy in r²SCAN+rVV10 on the coarser k-mesh. From above the atom relaxes as far as it does from below, so no barrier was found on the way in. What holds it back is the depth of its minimum. From below, another drop stopped further out, at a height of -0.7 Å and 0.7 eV higher in r²SCAN+rVV10, and the hop in from there wasn't climbed. In r²SCAN+rVV10 the opening holds the atom 4.8 eV more tightly than the perfect sheet does, so getting away costs more than passing.", "r²SCAN+rVV10": 0.0}, {"member": "two neighbouring empty Se columns", "note": "In r²SCAN+rVV10 the cell's moment is 2 μB at the upper landing and 0 at the top, so the barrier assumes that the spin changes freely on the way. In r²SCAN+rVV10 the opening holds the atom 3.0 eV more tightly than the perfect sheet does, so getting away costs more than passing.", "r²SCAN+rVV10": 0.28, "HSE06+rVV10": 0.29, "rev-vdW-DF2": 0.09, "RPBE": 0.37}, {"member": "a vacancy of one W and all its six Se neighbours", "note": "From above the atom relaxes as far as it does from below, so no barrier was found on the way in. What holds it back is the depth of its minimum. In r²SCAN+rVV10 the opening holds the atom 4.6 eV more tightly than the perfect sheet does, so getting away costs more than passing. ", "r²SCAN+rVV10": 0.0}], "agreement": {"margin": 0.1, "all methods": {"on_each_member's_sign": {"agree": 6, "disagree": 0, "too_close_to_tell": 1}, "on_each_pair's_order": {"agree": 19, "disagree": 1, "too_close_to_tell": 1}}, "HSE06+rVV10 against r²SCAN+rVV10": {"on_each_member's_sign": {"agree": 7, "disagree": 0}, "on_each_pair's_order": {"agree": 19, "disagree": 1, "too_close_to_tell": 1}, "mean_difference": 0.0857, "mean_absolute_difference_as_percent_of_the_mean_size": 7.3, "mean_absolute_difference_in_changes_between_members_as_percent_of_their_mean_size": 12.3}, "rev-vdW-DF2 against r²SCAN+rVV10": {"on_each_member's_sign": {"agree": 6, "disagree": 0, "too_close_to_tell": 1}, "on_each_pair's_order": {"agree": 20, "disagree": 0, "too_close_to_tell": 1}, "mean_difference": -0.221, "mean_absolute_difference_as_percent_of_the_mean_size": 11.8, "mean_absolute_difference_in_changes_between_members_as_percent_of_their_mean_size": 12.3}, "RPBE against r²SCAN+rVV10": {"on_each_member's_sign": {"agree": 7, "disagree": 0}, "on_each_pair's_order": {"agree": 20, "disagree": 0, "too_close_to_tell": 1}, "mean_difference": -0.0314, "mean_absolute_difference_as_percent_of_the_mean_size": 8.7, "mean_absolute_difference_in_changes_between_members_as_percent_of_their_mean_size": 14.6}}}, {"quantity": "the atom's binding energy in the deepest minimum that was found at the opening with the sheet's atoms in their places, from the free atom (positive where it binds), in eV", "methods_and_checks": ["Plane-wave PAW DFT in our DFT code, on a neutral, free-standing sheet. r²SCAN+rVV10 (in TaS₂ and NbS₂, rev-vdW-DF2) relaxed the minima and paths, which the learned potential PET-MAD-S 1.6 proposed, and the other functionals are single points at its structures. The barriers are unchecked, as we found no measured one for a metal's passage through a known opening. Against related measurements, mostly on supported sheets or bulk crystals, r²SCAN+rVV10 missed two of our marks. Taking a top under the free atom's energy plus 0.3 eV as passable, it gave 4 of 5 reported outcomes (3 of them inferred with DFT's help), but not the only one that was blocked, Au at bilayer silica. For K on graphene it gave a binding 46% (0.46 eV) stronger, and a height just over 7% lower, than those on graphite, against marks of 25% and 7%. It met our marks on 6 bond lengths in graphene's holes (1.2% off on average; 4 are EXAFS fits of N-doped carbon powders) and on adatoms' sites and magnetism (5 of 6 right, but not Co's site). The search can miss a lower path or minimum. A second one, with other random starts and twice the effort, moved 5 of 58 random cases' barriers by over 0.1 eV: one down by 0.4 eV (53%), and four up by 8 to 14%. Another learned potential led DFT to a barrier over 0.1 eV lower in 2 of 27 (by 4 to 5%), and to such a deeper minimum in 1 of 28 (by 7% of its binding). Cells about twice as large moved 10 barriers by 0.05 eV on average (1.5% of their mean, but 45% of the smallest), and their binding energies by up to 7%, though the cases that depend most on the k-mesh weren't among them. In 4 cases VASP, on the same structures, differed by up to 0.02 eV in the barrier (at most 8%) and up to 0.13 eV in the binding energy (29% of that one)."], "members": [{"member": "O in place of one Se of the upper face", "note": "In r²SCAN+rVV10 a minimum with an atom of the sheet out of its place lies 0.09 eV deeper.", "r²SCAN+rVV10": 2.58, "HSE06+rVV10": 2.18, "rev-vdW-DF2": 3.1, "RPBE": 1.8}, {"member": "no defect", "r²SCAN+rVV10": 2.18, "HSE06+rVV10": 1.95, "rev-vdW-DF2": 2.51, "RPBE": 1.6}, {"member": "one Se vacancy in the upper face", "r²SCAN+rVV10": 4.98, "HSE06+rVV10": 4.79, "rev-vdW-DF2": 5.12, "RPBE": 4.06}, {"member": "one W vacancy", "note": "The program couldn't confirm that the top is a first-order saddle.", "r²SCAN+rVV10": 10.2, "HSE06+rVV10": 10.4, "rev-vdW-DF2": 10.42, "RPBE": 9.14}, {"member": "two Se vacancies, one in each face and as close as they can be", "r²SCAN+rVV10": 4.67, "HSE06+rVV10": 4.48, "rev-vdW-DF2": 4.83, "RPBE": 3.81}, {"member": "two neighbouring Se vacancies in the upper face", "r²SCAN+rVV10": 5.27, "HSE06+rVV10": 4.99, "rev-vdW-DF2": 5.47, "RPBE": 4.41}, {"member": "a vacancy of one W and three of its Se neighbours (cut from the upper face)", "r²SCAN+rVV10": 6.98, "HSE06+rVV10": 6.58, "rev-vdW-DF2": 7.47, "RPBE": 6.5}, {"member": "two neighbouring empty Se columns", "r²SCAN+rVV10": 5.22, "HSE06+rVV10": 4.98, "rev-vdW-DF2": 5.44, "RPBE": 4.28}, {"member": "a vacancy of one W and all its six Se neighbours", "r²SCAN+rVV10": 6.75, "HSE06+rVV10": 6.4, "rev-vdW-DF2": 7.02, "RPBE": 6.06}], "agreement": {"margin": 0.1, "all methods": {"on_each_member's_sign": {"agree": 9, "disagree": 0}, "on_each_pair's_order": {"agree": 35, "disagree": 0, "too_close_to_tell": 1}}, "HSE06+rVV10 against r²SCAN+rVV10": {"on_each_member's_sign": {"agree": 9, "disagree": 0}, "on_each_pair's_order": {"agree": 35, "disagree": 0, "too_close_to_tell": 1}, "mean_difference": -0.231, "mean_absolute_difference_as_percent_of_the_mean_size": 5.1, "mean_absolute_difference_in_changes_between_members_as_percent_of_their_mean_size": 6.8}, "rev-vdW-DF2 against r²SCAN+rVV10": {"on_each_member's_sign": {"agree": 9, "disagree": 0}, "on_each_pair's_order": {"agree": 35, "disagree": 0, "too_close_to_tell": 1}, "mean_difference": 0.283, "mean_absolute_difference_as_percent_of_the_mean_size": 5.2, "mean_absolute_difference_in_changes_between_members_as_percent_of_their_mean_size": 5.7}, "RPBE against r²SCAN+rVV10": {"on_each_member's_sign": {"agree": 9, "disagree": 0}, "on_each_pair's_order": {"agree": 35, "disagree": 0, "too_close_to_tell": 1}, "mean_difference": -0.797, "mean_absolute_difference_as_percent_of_the_mean_size": 14.7, "mean_absolute_difference_in_changes_between_members_as_percent_of_their_mean_size": 7.9}}}]}